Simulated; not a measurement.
{"formula": "RbFe(SO4)2", "space_group": "P-3", "property": "refractive index and optical absorption", "method": {"name": "r²SCAN+U by independent particles, moved to HSE06's gap, without excitons, local fields, phonons or spin–orbit coupling", "program": "dft", "known_error": "We have no test on magnets, and in our tests on 54 other crystals with direct gaps over 1.2 eV, it missed the refractive index measured below the gap by 3% on average."}, "notes": ["In a magnet one shift for all transitions is crude, and those within an ion's own shell, which colour many such crystals, are missing.", "The onsets share the error of HSE06's gap. In our tests on 44 magnetic insulators of 3d metals, HSE06 missed the measured gap, mostly an edge of absorption, by 0.7 eV on average, and was usually too wide.", "The remaining notes are on the crystal's structure and ground state.", "In our tests on oxides, the gap in r²SCAN with a U missed measured ones by 0.5 eV on average, and was about as often too wide as too narrow.", "r²SCAN+U can choose the wrong magnetic order, or give one to a crystal that really has none."], "caution": "Some of these results are doubtful; see the notes after them.", "values": {"refractive_index_at_long_wavelengths": 1.68, "electronic_permittivity": 2.82, "refractive_index_at_589_nm": 1.72, "birefringence_at_long_wavelengths": 0.005, "birefringence_at_589_nm": 0.004, "abbe_number": 20, "onset_of_direct_absorption_at_1_per_μm_eV": 3.84, "onset_above_band_gap_eV": 0.11, "onset_of_direct_absorption_at_10_per_μm_eV": 3.91, "direct_absorption_at_589_nm_per_μm": 0, "efficiency_of_an_ideal_solar_cell_0.5_μm_thick_by_direct_absorption_percent": 0.2}, "structure": {"cell": {"a": 4.871, "c": 8.328}, "sites": [["Rb", "1a", 0, 0, 0], ["Fe", "1b", 0, 0, 0.5], ["S", "2d", "1/3", "2/3", 0.2964], ["O", "2d", "1/3", "2/3", 0.1222], ["O", "6g", 0.0703, 0.36, 0.3569]], "relaxed_in": "r²SCAN+U (U = 2.5 eV on Fe)", "starting_structure": "a calculated one from the Materials Cloud three-dimensional crystals database, as copied in the data set Massive Atomic Diversity"}, "ground_state": {"method": "r²SCAN+U", "program": "dft", "energy_above_hull_meV_per_atom": 0, "magnetic_order": "antiferromagnetic"}, "notes_on_the_results": {"notes": ["Every transition is moved up by 1.12 eV, which makes the least direct gap 3.73 eV, as in HSE06. That is also its band gap.", "The transition across r²SCAN+U's least direct gap is forbidden or nearly so: its Kane energy 2|p|²/m is under 0.01 eV. No transition at that point up to 3.0 eV higher has a mean Kane energy of 1 eV.", "The polarisations' onsets lie close together: their spread, from where one reaches 1 per μm to where all do, is 0.04 eV.", "Up to 11 eV, the mean ε₂, smoothed, has peaks of 3.0 at 4.2 eV, 1.6 at 5.1 eV, 1.4 at 6.9 eV and 0.41 at 8.1 eV.", "The order of its spins splits polarisations that the given structure makes alike, so the spread of the onsets is unsure, and the birefringence may owe something to that order."]}, "run_times": {"this_property": ["HSE06 single point with band energies (24 atoms, 32 k-points, bands at 1 k-point, spin-polarised): 58 s on 16 vCPUs (AMD EPYC).", "r²SCAN+U single point with independent-particle optics, 2 runs (24 atoms, 144 k-points, spin-polarised): 77 s (1 k-point for the optics, 49 empty bands) and 21 min (83 empty bands) on 16 vCPUs (AMD EPYC).", "Together these used 6.3 vCPU-hours."]}}